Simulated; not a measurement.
{"formula": "Mn2FeGaO6", "space_group": "P1", "property": "infrared spectrum", "method": {"name": "r²SCAN+U (U = 1.7 eV on Mn and 2.5 eV on Fe), from the harmonic vibrations at Γ and the Born charges, with those charges from Berry phases, and with the electronic permittivity in HSE06", "program": "dft", "known_error": "In our tests of r²SCAN on 200 measured infrared and Raman lines of 41 crystals, half of the frequencies were within 1.6% and nine in ten within 7%, soft ones worst, but no intensity was compared with a measurement; none of those tests was on a magnet."}, "notes": ["In our tests HSE06's electronic permittivity was 5% below the measured one in MnO, and 7 to 25% below PBEsol+U's in four oxides.", "By symmetry, the optical modes are 27A, seen in both Raman and infrared spectra.", "Only a few kinds of bond are examined in naming a mode's motion, so it may also stretch others.", "The lines are at their harmonic, transverse frequencies. Stability away from Γ wasn't calculated. Intensities are areas, averaged over directions and for a mole of the formula as it's written. A relative one has the largest as 100. Only the main shares of the kinetic energy are given.", "The remaining notes are on the crystal's structure and ground state.", "In our tests on oxides, the gap in r²SCAN with a U missed measured ones by 0.5 eV on average, and was about as often too wide as too narrow.", "r²SCAN+U can choose the wrong magnetic order, or give one to a crystal that really has none."], "caution": "Some of these results are doubtful; see the notes after them.", "values": {"infrared_active_lines": 27, "strongest_line_cm-1": 470, "its_intensity_km_per_mol": 1171, "total_intensity_km_per_mol": 8878, "highest_polar_longitudinal_frequency_cm-1": 727, "lines": [{"frequency_cm-1": 163, "symmetry": "A", "relative_intensity": 4, "raman_active": true, "kinetic_energy": "Ga 47%, Mn 24%, Fe 17%"}, {"frequency_cm-1": 192, "symmetry": "A", "relative_intensity": 15, "raman_active": true, "kinetic_energy": "O 33%, Fe 27%, Ga 22%"}, {"frequency_cm-1": 212, "symmetry": "A", "relative_intensity": 8, "raman_active": true, "kinetic_energy": "Fe 33%, Ga 32%, Mn 20%"}, {"frequency_cm-1": 219, "symmetry": "A", "relative_intensity": 6, "raman_active": true, "kinetic_energy": "Mn 32%, Ga 32%, Fe 29%"}, {"frequency_cm-1": 239, "symmetry": "A", "relative_intensity": 10, "raman_active": true, "kinetic_energy": "Fe 36%, Mn 33%, Ga 17%"}, {"frequency_cm-1": 247, "symmetry": "A", "relative_intensity": 0, "raman_active": true, "kinetic_energy": "Mn 64%, Fe 20%"}, {"frequency_cm-1": 278, "symmetry": "A", "relative_intensity": 11, "raman_active": true, "kinetic_energy": "O 81%"}, {"frequency_cm-1": 286, "symmetry": "A", "relative_intensity": 53, "raman_active": true, "kinetic_energy": "O 50%, Mn 31%, Ga 19%"}, {"frequency_cm-1": 289, "symmetry": "A", "relative_intensity": 3, "raman_active": true, "kinetic_energy": "O 81%"}, {"frequency_cm-1": 296, "symmetry": "A", "relative_intensity": 33, "raman_active": true, "kinetic_energy": "O 44%, Mn 29%, Fe 25%"}, {"frequency_cm-1": 311, "symmetry": "A", "relative_intensity": 6, "raman_active": true, "kinetic_energy": "O 45%, Mn 44%"}, {"frequency_cm-1": 323, "symmetry": "A", "relative_intensity": 4, "raman_active": true, "kinetic_energy": "O 74%, Mn 22%", "motion": "stretches Mn–O"}, {"frequency_cm-1": 343, "symmetry": "A", "relative_intensity": 35, "raman_active": true, "kinetic_energy": "O 37%, Mn 30%, Fe 20%"}, {"frequency_cm-1": 355, "symmetry": "A", "relative_intensity": 54, "raman_active": true, "kinetic_energy": "O 74%, Mn 19%"}, {"frequency_cm-1": 388, "symmetry": "A", "relative_intensity": 11, "raman_active": true, "kinetic_energy": "O 62%, Mn 23%"}, {"frequency_cm-1": 408, "symmetry": "A", "relative_intensity": 34, "raman_active": true, "kinetic_energy": "O 93%", "motion": "stretches Mn–O"}, {"frequency_cm-1": 419, "symmetry": "A", "relative_intensity": 5, "raman_active": true, "kinetic_energy": "O 81%, Mn 18%"}, {"frequency_cm-1": 448, "symmetry": "A", "relative_intensity": 86, "raman_active": true, "kinetic_energy": "O 80%"}, {"frequency_cm-1": 470, "symmetry": "A", "relative_intensity": 100, "raman_active": true, "kinetic_energy": "O 76%, Mn 21%", "motion": "stretches Mn–O"}, {"frequency_cm-1": 491, "symmetry": "A", "relative_intensity": 98, "raman_active": true, "kinetic_energy": "O 88%"}, {"frequency_cm-1": 516, "symmetry": "A", "relative_intensity": 84, "raman_active": true, "kinetic_energy": "O 91%", "motion": "stretches Mn–O"}, {"frequency_cm-1": 525, "symmetry": "A", "relative_intensity": 77, "raman_active": true, "kinetic_energy": "O 86%", "motion": "stretches Mn–O"}, {"frequency_cm-1": 545, "symmetry": "A", "relative_intensity": 2, "raman_active": true, "kinetic_energy": "O 96%", "motion": "stretches Mn–O"}, {"frequency_cm-1": 554, "symmetry": "A", "relative_intensity": 3, "raman_active": true, "kinetic_energy": "O 98%", "motion": "stretches Mn–O"}, {"frequency_cm-1": 599, "symmetry": "A", "relative_intensity": 2, "raman_active": true, "kinetic_energy": "O 95%", "motion": "stretches Mn–O and Ga–O"}, {"frequency_cm-1": 622, "symmetry": "A", "relative_intensity": 4, "raman_active": true, "kinetic_energy": "O 95%", "motion": "stretches Mn–O"}, {"frequency_cm-1": 645, "symmetry": "A", "relative_intensity": 9, "raman_active": true, "kinetic_energy": "O 98%", "motion": "stretches Ga–O and Mn–O"}]}, "structure": {"cell": {"a": 5.02, "b": 5.072, "c": 5.347, "alpha": 64.99, "beta": 62.2, "gamma": 60.46}, "sites": [["Mn", "1a", 0, 0, 0], ["Mn", "1a", 0.4987, 0.4999, 0.4978], ["Fe", "1a", 0.7085, 0.7131, 0.8799], ["Ga", "1a", 0.1969, 0.2099, 0.3847], ["O", "1a", 0.1105, 0.4174, 0.685], ["O", "1a", 0.2822, 0.9218, 0.191], ["O", "1a", 0.3997, 0.7957, 0.7041], ["O", "1a", 0.592, 0.2897, 0.208], ["O", "1a", 0.807, 0.0916, 0.7152], ["O", "1a", 0.8877, 0.5823, 0.2224]], "relaxed_in": "r²SCAN+U (U = 1.7 eV on Mn and 2.5 eV on Fe)", "starting_structure": "a calculated one from the Alexandria database"}, "ground_state": {"method": "r²SCAN+U", "program": "dft", "energy_above_hull_meV_per_atom": 43, "magnetic_order": "ferrimagnetic"}, "notes_on_the_results": {"notes": ["The second strongest line, at 491 cm⁻¹, is 98% as strong as the strongest, so a small error could make them change places.", "The Born charges, as means over directions and each element's atoms, are 3.25 for Mn, 3.73 for Fe, 3.49 for Ga and −2.29 for O. A line's dipole needn't follow from the mean Born charges, since their principal values run from 2.49 to 3.78 for Mn and from −3.83 to −1.28 for O."]}, "run_times": {"this_property": ["r²SCAN+U finite-difference Γ-point phonons with their ground state (10 atoms, 448 k-points, spin-polarised): 12 min on 16 vCPUs (AMD EPYC).", "r²SCAN+U single point with Berry-phase polarisation, 61 runs (10 atoms, 448 k-points, spin-polarised): 14 to 52 s each on 16 vCPUs, summing to 24 min.", "HSE06 single point (10 atoms, 100 k-points, spin-polarised): 2.8 min on 16 vCPUs (AMD EPYC).", "HSE06 DFPT permittivity and Born charges with their ground state (10 atoms, 100 k-points, further k-points of its own for the field's response, spin-polarised): 8.2 min on 32 vCPUs (Intel Xeon).", "Together these used 15 vCPU-hours."]}}